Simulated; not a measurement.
{"formula": "NaYMgWO6", "space_group": "P2_1", "property": "electric field gradients and quadrupole couplings", "method": {"name": "r²SCAN", "program": "dft", "known_error": "In our tests on 74 crystals, 83 quadrupole couplings of various elements lay typically 10% from the measured ones, and within 25% four times in five, though small ones can be far off."}, "notes": ["The gradients are for atoms at rest. Vzz is the tensor's principal value of largest size. A coupling is the size of eQVzz/h, for the isotope's tabulated quadrupole moment Q (Stone, IAEA, INDC(NDS)-0833, 2021). A site's number counts its element's sites in the structure's order.", "Spin–orbit coupling is left out, which can move the gradients at and beside W. In our tests it moved some heavy elements' by next to nothing, and Bi's in Bi₂Se₃ by over half.", "We haven't compared a gradient at W with measurement, so the known error doesn't cover it.", "The remaining notes are on the crystal's structure and ground state.", "In a wide-gap oxide of Ti, V, Nb, Ta, Mo or W, the gap in r²SCAN is typically 0 to 15% below the measured edge of absorption, by our tests."], "caution": "Some of these results are doubtful; see the notes after them.", "structure": {"cell": {"a": 5.334, "b": 5.499, "c": 7.782, "beta": 90.32}, "sites": [["Na", "2a", 0.2471, 0, 0.0013], ["Y", "2a", 0.2636, 0.0967, 0.5007], ["Mg", "2a", 0.2499, 0.5414, 0.7527], ["W", "2a", 0.2392, 0.5346, 0.2363], ["O", "2a", 0.0529, 0.2153, 0.778], ["O", "2a", 0.075, 0.2346, 0.2172], ["O", "2a", 0.1469, 0.5009, 0.4955], ["O", "2a", 0.3272, 0.5637, 0.0117], ["O", "2a", 0.4418, 0.8129, 0.3132], ["O", "2a", 0.4665, 0.8375, 0.6868]], "relaxed_in": "r²SCAN", "starting_structure": "a calculated one from the Open Quantum Materials Database"}, "values": {"sites": {"Na": {"Vzz_1e21_V_per_m2": -0.71, "asymmetry": 0.77, "Vzz_axis": "at 50° to its shortest bond (to O)", "isotope": "23Na", "quadrupole_coupling_size_MHz": 1.8, "highest_NQR_line_MHz": 0.983}, "Y": {"Vzz_1e21_V_per_m2": -5.68, "asymmetry": 0.32}, "Mg": {"Vzz_1e21_V_per_m2": 0.23, "asymmetry": 0.82, "isotope": "25Mg", "quadrupole_coupling_size_MHz": 1.12, "highest_NQR_line_MHz": 0.305}, "W": {"Vzz_1e21_V_per_m2": 6.75, "asymmetry": 0.65}, "O1": {"Vzz_1e21_V_per_m2": 1.09, "asymmetry": 0.85, "isotope": "17O", "quadrupole_coupling_size_MHz": 0.673, "highest_NQR_line_MHz": 0.182}, "O2": {"Vzz_1e21_V_per_m2": 2.06, "asymmetry": 0.62, "isotope": "17O", "quadrupole_coupling_size_MHz": 1.28, "highest_NQR_line_MHz": 0.36}, "O3": {"Vzz_1e21_V_per_m2": 2.43, "asymmetry": 0.58, "isotope": "17O", "quadrupole_coupling_size_MHz": 1.5, "highest_NQR_line_MHz": 0.427}, "O4": {"Vzz_1e21_V_per_m2": -0.63, "asymmetry": 0.87, "isotope": "17O", "quadrupole_coupling_size_MHz": 0.388, "highest_NQR_line_MHz": 0.105}, "O5": {"Vzz_1e21_V_per_m2": 2.5, "asymmetry": 0.53, "isotope": "17O", "quadrupole_coupling_size_MHz": 1.55, "highest_NQR_line_MHz": 0.442}, "O6": {"Vzz_1e21_V_per_m2": 2.79, "asymmetry": 0.62, "isotope": "17O", "quadrupole_coupling_size_MHz": 1.72, "highest_NQR_line_MHz": 0.486}}}, "ground_state": {"method": "r²SCAN", "program": "dft", "energy_above_hull_meV_per_atom": 0, "magnetic_order": "none"}, "notes_on_the_results": {"notes": ["Where the asymmetry is near 1, Vzz's sign and axis say little."]}, "run_times": {"this_property": ["r²SCAN single point with electric field gradients (20 atoms, 180 k-points): 18 s on 16 vCPUs (AMD EPYC)."]}}